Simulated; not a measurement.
{"step": "As–H → H in one of that atom's back bonds", "site": "a dangling bond on As, backed by one Al, one Ga and one In", "place": "1.1 Å into the In₀.₅Ga₀.₅As from interface 1, the upper As-terminated (001) face of In₀.₅Ga₀.₅As under Al₂O₃", "stack": "Al₂O₃ on As-terminated In₀.₅Ga₀.₅As(001)", "series": ["H that leaves one passivated site, to end in a back bond (at H106, a dangling bond on As, backed by one Al, one Ga and one In) in a stack of Al₂O₃ on As-terminated In₀.₅Ga₀.₅As(001), by the charge", "the step X–H → H in one of that atom's back bonds (X is the site's own atom), at the dangling bonds in a stack of Al₂O₃ on As-terminated In₀.₅Ga₀.₅As(001)"], "model": "The clean cell has 247 atoms and is 11.8 × 11.7 Å in the plane. It repeats 20 Å of In₀.₅Ga₀.₅As and 12 Å of amorphous Al₂O₃, with no vacuum. The cell is a periodic stack of 20 Å of In₀.₅Ga₀.₅As(001), at its own r²SCAN lattice in the plane, and 12 Å of amorphous Al₂O₃, of about 3.2 g/cm³. The alloy is ordered, with In and Ga in alternate planes that are normal to the interface. The channel's two faces have 13 As–Al and 4 As–H bonds, and 4 As–As between their own atoms. The film has just enough oxygen to close every shell. The learned potentials NEP89 and PET-MAD melted the film and cooled it over about 110 ps, with restraints that kept the faces' chosen bonds, the layers and a small dipole, and kept it from crystallising. It was chosen from several such quenches for a clean gap and a weak field in the channel, in r²SCAN. r²SCAN made and undid 12 defects in it, to let it settle, and relaxed its atoms and its period. A real interface has many local structures, and this is only one model. Its faces' As was allowed to bond to the film's metal but not to O, which sets a large dipole. Seven As atoms there are threefold. In HSE06 the film's bands, and probably its defects' levels with them, lie 1.7 eV lower against the channel than on a cation-terminated (001) face, and the barrier for electrons is 1.1 eV in place of 2.8. Measured barriers are nearer the latter.", "method": "Plane-wave PAW DFT, with waves that fade out about a cutoff of 510 eV and end at 561, the one k-point (¼, ¼, ¼) and 0.01 eV of Gaussian smearing. A model of springs sketched routes for this step, with its possible partners and the sides from which they meet. PET-MAD and another learned potential followed those, and proposed 3 routes. The meta-GGA r²SCAN took a single point at each one's top, and relaxed the ends of each, with all atoms free in a fixed lattice.", "no_result": "No barrier could be calculated, as no route that was tried had both two stable ends and a converged band.", "each_route_in_r²SCAN": ["Its end relaxed to the start's bonds, or most of the way.", "Its end relaxed to the start's bonds, or most of the way.", "Its end relaxed to the start's bonds, or most of the way."], "what_one_route's_ends_relaxed_to_in_r²SCAN": {"start": [{"atom": "H248", "bonds_angstrom": {"As101": 1.518}}, {"atom": "As101", "bonds_angstrom": {"H248": 1.518, "Ga94": 2.458, "Al236": 2.462, "In93": 2.697}, "bond_angles_degrees": [90.9, 92.7, 94.8, 112.7, 116.7, 129.8]}, {"atom": "In93", "bonds_angstrom": {"As82": 2.609, "As100": 2.63, "As87": 2.646, "As101": 2.697}, "bond_angles_degrees": [98.2, 102.2, 108.2, 110.4, 111.3, 123.2]}], "end": [{"atom": "H248", "bonds_angstrom": {"As101": 1.546}}, {"atom": "As101", "bonds_angstrom": {"H248": 1.546, "Ga94": 2.438, "Al236": 2.439, "In93": 2.702}, "bond_angles_degrees": [88.0, 89.3, 93.6, 114.3, 115.6, 130.1]}, {"atom": "In93", "bonds_angstrom": {"As87": 2.624, "As100": 2.627, "As82": 2.631, "As101": 2.702}, "bond_angles_degrees": [102.9, 103.8, 107.6, 108.2, 112.6, 120.2]}]}, "run_times": ["r²SCAN relaxation (247 atoms): 162 s on 16 vCPUs (AMD EPYC).", "r²SCAN single point with a search for lower states in the DFT code (247 atoms): 108 s on 32 vCPUs (AMD EPYC).", "sketches of the reaction's routes from a model of springs: 6 s on 2 vCPUs (AMD EPYC).", "searches for saddles and their ends with a learned potential, and not DFT (247 atoms): 25 s on one shared H100.", "search of the reaction's routes with the learned potential PET-MAD (247 atoms): 573 s on 16 vCPUs (Intel Xeon).", "r²SCAN single point, 3 runs (247 atoms): 86 to 106 s each on 16 vCPUs (AMD EPYC, Intel Xeon).", "r²SCAN relaxation of a reaction's end in the DFT code, 6 runs (247 atoms): 154 to 358 s each on 16 vCPUs (AMD EPYC, AMD EPYC 9755, Intel Xeon, Intel Xeon 6975P-C)."]}